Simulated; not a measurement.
{"formula": "Tl", "space_group": "P6_3/mmc", "property": "surface energy and work function", "of": {"face": "(1 0 -1 0)", "termination": "Tl, with Tl at 1.02 Å beneath it as cut"}, "method": {"name": "r²SCAN on a slab", "program": "dft", "known_error": "In our r²SCAN tests, work functions were 0.2 eV too low on average and up to 0.7 (37 faces of 16 crystals), and five elements' mean surface energies within 21% of measurement; compounds' are untested."}, "notes": ["The surface stress is rough: in our test on one face of a metal, it went from 0.8 to 1.9 N/m with the mesh and the thickness.", "The cut breaks 30.6 Tl–Tl (3.45 to 3.54 Å) bonds per nm², for the two new faces together.", "The slab is bare and stoichiometric. A learned potential (PET-OMat) chose its cut and starting positions, from which r²SCAN relaxed it. A reconstruction may have been missed, and no other thickness was tried.", "The values leave out spin–orbit coupling."], "caution": "Some of these results are doubtful; see the notes after them.", "structure": {"cell": {"a": 3.54, "c": 5.548}, "sites": [["Tl", "2c", "1/3", "2/3", 0.25]], "relaxed_in": "r²SCAN", "starting_structure": "a measured one from the Crystallography Open Database", "slab": {"atoms": 10, "thickness_A": 15.3, "surface_cell": {"a": 3.54, "b": 5.55, "gamma": 90.0}}}, "values": {"surface_energy_J_per_m2": 0.34, "work_function_eV": 3.61, "tensile_surface_stress_averaged_over_directions_N_per_m": 0.3, "outer_atoms_move_out_from_slab_middle_A": {"Tl": -0.2}}, "measured": ["Measured on Tl (phase not stated): mean surface energy 0.56 J/m² (553 K).", "Measured on Tl (phase not stated): mean surface energy 0.562 J/m² (525 to 559 K).", "Measured on Tl (P63/mmc): work function 3.68 eV (photoelectric).", "Measured on Tl (P63/mmc): work function 3.8 eV (photoelectric).", "Measured on Tl (P63/mmc): work function 3.84 eV (compiled value for the polycrystalline element)."], "ground_state": {"method": "r²SCAN", "program": "dft", "energy_above_hull_meV_per_atom": 0, "magnetic_order": "none"}, "notes_on_the_results": {"notes": ["The atoms of so soft a crystal can stay where the learned potential left them, with forces under the limit, so the outer atoms' moves are unsure.", "Another cut of this face gives 0.43 J/m².", "The remaining notes are on the crystal's structure and ground state.", "Its volume ends 5% larger than in the measured structure from which it began, which is beyond the usual error."]}, "run_times": {"this_property": ["The learned potential PET-OMat, first guess at the structure, which DFT may not use (2 atoms): 7 s on 4 vCPUs (Intel Xeon).", "The learned potential PET-OMat, screening and relaxations of candidate slabs, 3 runs (at most 112 atoms): from 17 s (1 face) to 93 s (12 faces) on 16 vCPUs (AMD EPYC), summing to 2.2 min.", "r²SCAN relaxation in a fixed cell (6 atoms, 121 k-points, cell with vacuum, 3 steps): 9 s on 4 vCPUs (Intel Xeon).", "r²SCAN relaxation in a fixed cell, 4 runs (cell with vacuum): from 8 s (10 atoms, 77 k-points, 3 steps) to 29 s (12 atoms, 66 k-points, 7 steps) on 16 vCPUs, summing to 67 s.", "r²SCAN single point, 6 runs: from 8 s (2 atoms, 3,072 k-points) to 59 s (2 atoms, 3,600 k-points) on 4 vCPUs (Intel Xeon), summing to 3.2 min.", "r²SCAN single point, 2 runs (12 atoms, 144 k-points, cell with vacuum): 22 to 23 s each on 16 vCPUs (Intel Xeon).", "Together these used 78 vCPU-minutes.", "These runs were for 5 cuts of its faces together."]}}